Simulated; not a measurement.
{"step": "Ti(N(CH3)2)2* → Ti(N(CH3)2)* + N(CH3)2*", "face": "γ-TiAl(110)", "about": "Part of a network of reactions for the thermal atomic layer deposition of TiAl on itself. The slab was cut from the crystal at rev-vdW-DF2's lattice (a = 2.808, c = 4.064 Å), and is 8.4 Å thick, with its lowest 57% of atoms held and Al outermost. Its indices are those of the usual four-atom cell, whose a is √2 times that one. In rev-vdW-DF2 it had the lowest surface energy, by only 1 to 3%, of 8 endings of 5 low-index faces that aren't polar, each in its smallest cell, at chemical potentials midway between those of the film's equilibria with its two neighbouring solids. In rev-vdW-DF2's tests of this slab with Cl, CO and an adatom, a finer k-mesh than the energies' moved an energy of adsorption by up to 0.02 eV (1.3%), a wider cell (where the site was the same) by 0.02 eV (1.4%), and more held layers by 0.09 eV (6.0%), where the percentages are of those energies' mean size. The film is taken to be this form of the crystal, though it may grow in another, or be amorphous. The clean slab has no moment in rev-vdW-DF2, but r²SCAN+rVV10 has a magnetic state that is 5 meV an atom lower, which isn't used.", "method": "Plane-wave PAW DFT in our DFT code. rev-vdW-DF2 made the structures and vibrations, from starts that learned potentials proposed, and r²SCAN+rVV10, optB88-vdW and RPBE are single points on those structures. optB88-vdW is close kin to rev-vdW-DF2, so their agreement shows little, and RPBE has no dispersion, so it binds large fragments too weakly. A star marks what is adsorbed. Each fragment is alone in its cell on a clean face, where a film that grows is crowded and rough. Energies are electronic, with no zero-point energy unless they say so. The slab is Al48Ti36, with its lowest 48 atoms held, in a cell of 1.37 nm² by 25 Å, with a dipole correction. Its k-mesh is 2×2 shifted for structures and 3×3 for energies, which are extrapolated from a Gaussian smearing of 0.2 eV. Each energy had a search for lower electronic states. rev-vdW-DF2's also tested for a magnet, and the other methods have spin only where it found one. Wavenumbers are with the slab held still, so by the reduced mass the stretch of a bond to one of its atoms is too low, by up to about half where that atom is much the lighter. Reactants and products are each at their lowest found, and apart, from runs that aren't among those timed here. Atoms count as bonded within 1.22 times the sum of their covalent radii plus 0.1 Å, and hollows of different stacking aren't told apart.", "search": "The learned potential PET-MAD began 18 scans and 40 guesses with the bonds half made, and refined the lowest, which it also tried at 24 other places. Another learned potential climbed from 32 copies of the lowest tops. DFT tried 1 of the lowest paths, and a lower one may exist. Moves between sites and conformers are taken to be faster than the step. One calculator jumped between all these structures, which is the likely cause of any warning on its trajectory's energy.", "known_errors": ["Against 15 barriers of small molecules on Ru, Rh, Ir and NiAl, derived from measurements (three are those of functionals that match molecular beams, one of them RPBE), the mean absolute error was 0.41 eV (46% of the mean size) in rev-vdW-DF2, 0.50 (55%) in r²SCAN+rVV10, 0.35 (39%) in optB88-vdW and 0.16 (18%) in RPBE. On average rev-vdW-DF2 put the 7 from the gas 0.56 eV (77%) too low, the 5 splittings on the surface 0.29 eV (31%) too low and the 3 recombinations 0.28 eV (22%) too high. In rev-vdW-DF2, 29 differences between them of over 0.2 eV (0.87 on average) were 58% off, and 86% had the right sign. So rev-vdW-DF2 missed our pass mark (0.2 eV and 25%, with differences under 50% off and 85% right in sign). RPBE met it. Trends between faces are barely tested. No measured case had a halogen, a precursor or a large ligand, or was on Mo or a silicide.", "In all 26 whole reactions that were checked against tabulated enthalpies (of metal halides, carbonyls and RuO₄), all four methods put the way from the gaseous precursor to the film too far uphill, by a mean 1.6 to 1.9 eV a molecule (47% to 57% of the mean size). Their spread doesn't show this error, and how it's shared among the steps is unknown.", "A random 162 steps were searched again on PET-MAD alone, about three times as hard and from another seed. In rev-vdW-DF2 its top was over 0.1 eV lower (about 14% of a typical barrier) in 24, and that much higher in 11. Only 10 of the lower ones were converged saddles that lead to the products, and those were at most 0.5 eV lower.", "As a test of the program alone, VASP made r²SCAN+rVV10 single points on the same structures for 1099 steps of smaller fragments without spin. Its barriers differed from our DFT code's by a mean 0.004 eV (0.6% of their mean size), and by at most 0.03."], "outcome": "The top is a saddle that was converged on DFT's forces, with a negative curvature along its mode. DFT relaxations from its two sides gave the structures before and after it. Those could stop at 0.05 eV/Å, so either may be a shelf and no true minimum.", "top_above_the_reactants_eV": {"rev-vdW-DF2": 1.15, "r²SCAN+rVV10": 1.25, "optB88-vdW": 1.17, "RPBE": 1.18, "range": "0.10 eV, 8% of their mean size (0.10 eV without RPBE)"}, "reaction_energy_eV": {"rev-vdW-DF2": 0.72, "r²SCAN+rVV10": 0.85, "optB88-vdW": 0.72, "RPBE": 0.71, "range": "0.14 eV, 19% of their mean size (0.13 eV without RPBE)", "signs": "agree"}, "rates": {"about": "By transition-state theory, at kT/h over the highest in free energy of the top and the two sides, with no tunnelling, diffusion or count of equivalent paths. Where two fragments meet, a constant is per site, and is to be multiplied by both coverages. The adsorbate's atoms vibrate harmonically on a rigid slab, with imaginary modes and those under 50 cm⁻¹ raised to that, which understates the entropy of what is loosely bound.", "°C": [200, 300, 400], "forward": {"rev-vdW-DF2_zero_point_change_to_the_top_eV": -0.04, "rev-vdW-DF2_prefactor_over_the_top_at_300_°C_per_s": "3.0e+12", "log10_rate_constant_per_s": {"rev-vdW-DF2": [0.6, 2.7, 4.1], "r²SCAN+rVV10": [-0.5, 1.8, 3.4], "optB88-vdW": [0.4, 2.5, 4.0], "RPBE": [0.3, 2.5, 4.0], "range": [1.1, 0.9, 0.7], "range_without_RPBE": [1.1, 0.9, 0.7]}}, "backward": {"rev-vdW-DF2_zero_point_change_to_the_top_eV": -0.06, "rev-vdW-DF2_prefactor_over_the_top_at_300_°C_per_s": "5.2e+12", "log10_rate_constant_per_s": {"rev-vdW-DF2": [8.8, 9.5, 10.0], "r²SCAN+rVV10": [9.1, 9.8, 10.2], "optB88-vdW": [8.6, 9.4, 9.9], "RPBE": [8.4, 9.1, 9.7], "range": [0.7, 0.7, 0.5], "range_without_RPBE": [0.5, 0.4, 0.3]}}}, "in_rev-vdW-DF2": {"apart": {"Ti(N(CH3)2)2*": "Ti to 4 Al and 1 Ti; N to 1 Al (×2)", "Ti(N(CH3)2)*": "Ti to 4 Al and 1 Ti; N to 1 Al", "N(CH3)2*": "N to 2 Al"}, "along_the_path": {"before": {"eV_against_the_top_on_the_structures_mesh": -1.14, "parting_Ti1–N6_Å": 2.08, "bonded": "Ti to 4 Al and 1 Ti; N to 1 Al (×2)"}, "top": {"eV_against_the_top_on_the_structures_mesh": 0.0, "parting_Ti1–N6_Å": 2.94, "bonded": "Ti to 4 Al and 1 Ti; N to 1 Al (×2)"}, "after": {"eV_against_the_top_on_the_structures_mesh": -0.21, "parting_Ti1–N6_Å": 3.63, "bonded": "Ti to 4 Al and 1 Ti; N to 2 Al; N to 1 Al"}}, "at_the_top": {"bonds_to_the_slab_Å": {"Ti1–Ti(s)": [2.56], "Ti1–Al(s)": [2.77, 2.78, 2.81, 2.82], "N6–Al(s)": [1.97], "N15–Al(s)": [2.01]}, "own_bonds_Å": {"C2–N6": 1.47, "Ti1–C7": 2.59, "N6–C7": 1.45, "Ti1–N15": 2.09, "C11–N15": 1.47, "Ti1–C16": 2.58, "N15–C16": 1.46}, "bader_charge_e": -0.81, "bader_charges_e": {"Ti1": 0.84, "C2": 0.3, "N6": -1.37, "C7": 0.24, "C11": 0.32, "N15": -1.35, "C16": 0.27}, "work_function_eV": {"clean": 4.29, "with_it": 3.37}, "d_band_centre_of_the_bonded_atoms_when_clean_eV": 1.13, "moment_of_the_cell_μB": 0.27, "largest_move_of_a_slab_atom_Å": 0.18, "wavenumbers_cm-1": "125i 82 90 100 113 142 166 171 190 192 205 212 222 243 249 267 279 312 364 457 480 877 884 1019 1037 1059 1067 1102 1109 1115 1128 1191 1195 1345 1361 1392 1393 1412 1414 1426 1426 1434 1445 1448 1481 2624 2639 2746 2869 2878 2888 2908 2922 2928 2962 2990 2992", "structure_Å": "Ti1 0.00 0.00 1.23; C2 -3.07 2.10 2.68; H3 -4.01 2.16 2.12; H4 -3.08 1.15 3.26; H5 -3.03 2.94 3.40; N6 -1.93 2.15 1.76; C7 -0.69 2.14 2.50; H8 -0.59 1.23 3.17; H9 0.18 2.21 1.80; H10 -0.58 3.00 3.19; C11 2.67 -0.64 2.92; H12 2.30 -0.09 3.81; H13 3.28 -1.49 3.28; H14 3.33 0.03 2.35; N15 1.57 -1.09 2.07; C16 0.63 -1.96 2.78; H17 0.84 -3.03 2.64; H18 -0.42 -1.85 2.36; H19 0.59 -1.72 3.86; Ti(s) 0.05 -0.10 -1.34; Al(s) 2.08 1.33 -0.04; Al(s) -2.18 1.28 0.01; Al(s) 2.06 -1.52 0.17; Al(s) -2.10 -1.46 0.04"}}, "doubts": ["Some of these results are doubtful; see the notes after them."], "notes_on_the_results": {"doubts": ["Ti(N(CH3)2)2* has a moment, but r²SCAN+rVV10 would make the whole slab a magnet. So that method ran without spin, and its energy includes rev-vdW-DF2's change with spin, of -0.01 eV.", "Ti(N(CH3)2)2* has a moment in RPBE that differs from rev-vdW-DF2's by over 2 μB, so that energy may include the slab's own magnetism.", "Ti(N(CH3)2)* has a moment, but r²SCAN+rVV10 would make the whole slab a magnet. So that method ran without spin, and its energy includes rev-vdW-DF2's change with spin, of -0.01 eV.", "The top has a moment, but r²SCAN+rVV10 would make the whole slab a magnet. So that method ran without spin, and its energy includes rev-vdW-DF2's change with spin, of -0.00 eV.", "The top has a moment in RPBE that differs from rev-vdW-DF2's by over 2 μB, so that energy may include the slab's own magnetism."]}, "run_times": ["a search for a fragment's poses with the learned potential PET-MAD (103 atoms): 836 s on 16 vCPUs (AMD EPYC).", "a search for a step's saddles with the learned potential PET-MAD (103 atoms): 802 s on 16 vCPUs (AMD EPYC).", "rev-vdW-DF2 search for a saddle and its ends in our DFT code, with the learned potential PET-MAD choosing the steps (103 atoms): 652 s on 16 vCPUs (AMD EPYC).", "rev-vdW-DF2 relaxation of a slab in our DFT code (84 atoms): 24 s on 16 vCPUs (AMD EPYC).", "rev-vdW-DF2 single point on a slab in our DFT code, with a search for lower electronic states, 3 runs (84 to 103 atoms): 22 to 260 s each on 16 vCPUs (AMD EPYC).", "r²SCAN+rVV10 single point on a slab in our DFT code, with a search for lower electronic states, 2 runs (84 to 103 atoms): 85 to 169 s each on 16 vCPUs (AMD EPYC).", "optB88-vdW single point on a slab in our DFT code, with a search for lower electronic states (84 atoms): 35 s on 16 vCPUs (AMD EPYC).", "RPBE single point on a slab in our DFT code, with a search for lower electronic states (84 atoms): 26 s on 16 vCPUs (AMD EPYC).", "searches for saddles and their ends with a learned potential, and not DFT (103 atoms): 43 s on one shared H100.", "rev-vdW-DF2 single point on a slab in our DFT code, with a search for lower electronic states (103 atoms): 181 s on 32 vCPUs (AMD EPYC).", "optB88-vdW single point on a slab in our DFT code, with a search for lower electronic states (103 atoms): 298 s on 32 vCPUs (Intel Xeon).", "RPBE single point on a slab in our DFT code, with a search for lower electronic states (103 atoms): 284 s on 32 vCPUs (AMD EPYC).", "rev-vdW-DF2 force constants of an adsorbate by finite differences in our DFT code, 4 runs (103 atoms): 683 to 3,260 s each on 16 vCPUs (AMD EPYC, Intel Xeon)."]}